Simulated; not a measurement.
{"formula": "K2Mg2AsP", "space_group": "P4mm", "property": "point defect", "of": {"defect": "Mg on K's site", "site": ["K", "1b", 0.5, 0.5, 0.2791]}, "method": {"name": "HSE06 supercell at one k-point, with the atoms held where r²SCAN+rVV10 left them after a search in PBEsol, and corrected for its size", "program": "VASP 6.6.1, with our DFT code for the band gap and the permittivities, and pydefect 0.10.1 for the correction"}, "notes": ["Charges from +1 to −1 were calculated, in a supercell of 48 atoms whose images lie 11.8 Å apart. There, at one mean-value k-point, away from Γ, VASP relaxed 13 defect structures with PBEsol, and then, with r²SCAN+rVV10, the best at each charge that the defect held. A relaxation stops, often at its first step in the second functional, once it is predicted to gain under 4 meV more in the first or 8 meV in the second, and that gain is counted. One that runs out of steps may have up to 50 meV left. The size correction (after Kumagai and Oba) uses a static permittivity of 8.2 to 11.2 by axis. Of two sites it is on the one that is lowest at a charge of +1, by 0.27 eV in PBEsol. Its other charges were started only there, and on another site its levels may differ.", "Only the nearest neighbours are listed, so longer bonds may be left out.", "The remaining notes are on the crystal's structure and ground state.", "The gap in r²SCAN+rVV10 is typically 20 to 30% too narrow, by our tests."], "structure": {"cell": {"a": 4.481, "c": 7.607}, "sites": [["K", "1a", 0, 0, 0], ["K", "1b", 0.5, 0.5, 0.2791], ["Mg", "2c", 0.5, 0, 0.645], ["As", "1a", 0, 0, 0.4495], ["P", "1b", 0.5, 0.5, 0.8278]], "relaxed_in": "r²SCAN+rVV10", "starting_structure": "a calculated one from the Open Quantum Materials Database"}, "values": {"host_band_gap_eV": 2.27, "stable_charges": [1, 0, -1], "transition_levels": [{"charges": "+1/0", "above_valence_band_eV": 1.56, "below_conduction_band_eV": 0.71}, {"charges": "0/-1", "above_valence_band_eV": 1.87, "below_conduction_band_eV": 0.4}]}, "ground_state": {"method": "r²SCAN+rVV10", "program": "our DFT code", "energy_above_hull_meV_per_atom": 2, "magnetic_order": "none"}, "notes_on_the_results": {"notes": ["VASP then ran HSE06 on three of the defect's structures and on the perfect cell, with the atoms held. Those are the states that were stable in r²SCAN or might become so, and the hybrid hasn't tested any other charge. The valence-band top is the perfect cell's highest level, moved by r²SCAN's step from its k-point to the true top, and the gap of 2.3 eV is HSE06's by our DFT code.", "As the Fermi level rises through the gap, the defect's charge goes from +1 to 0, then −1. (+1/0) lies 1.56 eV above the valence-band top and 0.71 eV below the conduction-band bottom. (0/−1) lies 1.87 eV above the valence-band top and 0.40 eV below the conduction-band bottom.", "Counting from the valence-band top, the study from r²SCAN+rVV10's energies, in the same gap, has (+1/0) at 1.51 eV; (0/−1) at 2.00 eV.", "At a charge of +1, it has 4 Mg at 3.00 Å, 4 As at 3.04 Å and 1 P at 3.12 Å, where K had 4 As at 3.42 Å, 2 P at 3.43 to 4.17 Å, 4 Mg at 3.57 Å and 4 K at 3.81 Å (of which 4 K are now 4.31 Å away and 1 P is now 4.53 Å away), and lies 1.0 Å off the site. At a charge of 0, with one unpaired electron and 36% of the atoms' spin on one Mg, it has 4 As at 3.18 to 3.21 Å, 4 Mg at 3.21 Å, 1 P at 3.60 Å and 4 K at 3.97 Å, where K had 4 As at 3.42 Å, 2 P at 3.43 to 4.17 Å, 4 Mg at 3.57 Å and 4 K at 3.81 Å (of which 1 P is now 4.18 Å away), and lies 0.6 Å off the site. At a charge of −1, it has 4 Mg at 3.37 Å, 4 As at 3.38 Å, 8 K at 3.72 to 4.43 Å and 2 P at 3.92 Å, where K had 4 As at 3.42 Å, 2 P at 3.43 to 4.17 Å, 4 Mg at 3.57 Å and 8 K at 3.81 to 4.48 Å, and lies 0.3 Å off the site."], "on_the_method": {"known_error": "This sort of defect wasn't checked systematically, but donors' levels deeper than 0.1 eV were 0.3 eV from measured ones on average, and anion vacancies' 0.5 eV."}}, "run_times": {"this_property": ["Our DFT code, r²SCAN single point, 2 runs (6 atoms): 7 s (75 k-points) and 12 s (294 k-points) on 4 vCPUs (Intel Xeon).", "Our DFT code, r²SCAN single point with band energies, 3 runs (6 atoms): from 5 s (128 k-points, bands at 4 k-points) to 18 s (75 k-points, bands at 64 k-points) on 4 vCPUs, summing to 29 s.", "Our DFT code, HSE06 single point with band energies (6 atoms, 75 k-points, bands at 2 k-points): 14 s on 16 vCPUs (AMD EPYC).", "Our DFT code, r²SCAN DFPT Γ-point phonons, permittivity and Born charges with their ground state (6 atoms, 100 k-points, further k-points of its own for the field's response): 39 s on 4 vCPUs (AMD EPYC).", "pydefect, finite-size charge corrections, 14 runs: 2 to 3 s each on 4 vCPUs (AMD EPYC), summing to 32 s.", "Its runs, timed or not, include those on the perfect crystal, and the semilocal search for the defect's structures."]}}